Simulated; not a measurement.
{"formula": "La4Sb2N2S", "space_group": "C2/m", "property": "band gap", "method": {"name": "HSE06, without phonons or spin–orbit coupling, but for the values that name the coupling", "program": "dft", "known_error": "In our tests HSE06 closed several narrow gaps, of up to 0.3 eV, and an optical one of 0.75 eV. A zero can also be false where the real crystal has a lower symmetry."}, "notes": ["The calculation keeps the crystal's symmetry, so it could miss a gap that needs orbitals or charges to order, or atoms to pair."], "caution": "The crystal's structure or ground state is in some doubt; see the notes after the results.", "values": {"band_gap_eV": 0.0, "band_gap_with_spin_orbit_eV": 0.0}, "structure": {"cell": {"a": 14.98, "b": 4.398, "c": 8.056, "beta": 112.95}, "sites": [["La", "4i", 0.2175, 0, 0.1474], ["La", "4i", 0.4792, 0, 0.2213], ["Sb", "4i", 0.1047, 0, 0.5513], ["N", "4i", 0.3268, 0, 0.005], ["S", "2a", 0, 0, 0]], "relaxed_in": "r²SCAN+rVV10", "starting_structure": "a calculated one from the Alexandria database"}, "ground_state": {"method": "r²SCAN+rVV10", "program": "dft", "energy_above_hull_meV_per_atom": 26, "band_gap_eV": 0.0, "band_gap_with_spin_orbit_eV": 0.0, "magnetic_order": "none"}, "notes_on_the_results": {"notes": ["The bands touch, cross or nearly do, so any gap is under 0.05 eV.", "The band edges aren't followed once the gap has closed, so how far the bands overlap or have crossed is unknown.", "When HSE06 is made self-consistent with spin–orbit coupling, any gap is still under 0.05 eV.", "The remaining notes are on the crystal's structure and ground state.", "The ground state's bands, in r²SCAN+rVV10, touch or overlap only slightly, and that functional can close a real gap."]}, "run_times": {"this_property": ["HSE06 single point with band energies (9 atoms, 72 k-points, bands at 3 k-points): 23 s on 16 vCPUs (AMD EPYC).", "HSE06+SOC single point with band energies (9 atoms, 72 k-points, bands at 3 k-points): 2.4 min on 32 vCPUs (AMD EPYC).", "Together these used 83 vCPU-minutes."]}}